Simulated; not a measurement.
{"formula": "Re4Ge7", "space_group": "P-4c2", "property": "band gap", "method": {"name": "HSE06, without phonons or spin–orbit coupling, but for the values that name the coupling", "program": "dft", "known_error": "In our tests on 150 semiconductors to which it gave 1 to 4 eV, HSE06 missed the measured gap by 0.3 eV on average, and was up to about 1 eV too narrow in ionic ones."}, "notes": ["The change that spin–orbit coupling makes to the gap is from HSE06 made self-consistent with it.", "In our tests on 16 gaps under 4 eV, HSE06 with the coupling was 0.2 eV narrower than measured on average, and it can be 1 eV narrower in an ionic crystal.", "The remaining notes are on the crystal's structure and ground state.", "A real form can lie above another if it is made at high pressure or temperature. DFT can also misrank two forms, as r²SCAN puts rutile above anatase, and hcp Co above bcc."], "caution": "The crystal's structure or ground state is in some doubt; see the notes after the results.", "structure": {"cell": {"a": 5.948, "c": 18.945}, "sites": [["Re", "2a", 0, 0, 0.25], ["Re", "2c", 0, 0, 0], ["Re", "4h", 0.5, 0.5, 0.1301], ["Re", "4i", 0, 0.5, 0.0645], ["Re", "4i", 0, 0.5, 0.3055], ["Ge", "4e", 0.3393, 0.3393, 0.25], ["Ge", "8j", 0.1494, 0.2025, 0.3872], ["Ge", "8j", 0.1521, 0.3234, 0.6823], ["Ge", "8j", 0.2358, 0.3463, 0.9625]], "relaxed_in": "r²SCAN", "starting_structure": "a calculated one from the Materials Project"}, "values": {"band_gap_eV": 1.35, "gap_type": "indirect, but nearly direct", "valence_top_at": "Γ", "conduction_bottom_at": "X", "least_direct_gap_eV": 1.36, "least_direct_gap_at": "Γ", "band_gap_with_spin_orbit_eV": 1.25, "gap_type_with_spin_orbit": "direct, or nearly so", "least_direct_gap_with_spin_orbit_eV": 1.25}, "ground_state": {"method": "r²SCAN", "program": "dft", "energy_above_hull_meV_per_atom": 70, "band_gap_eV": 0.87, "band_gap_with_spin_orbit_eV": 0.82, "magnetic_order": "none"}, "notes_on_the_results": {"notes": ["The remaining notes are on the crystal's structure and ground state.", "Another structure of this formula, one built by analogy with a form of Re₄Si₇, in space group C2/m, lies 41 meV per atom below the crystal."]}, "run_times": {"this_property": ["HSE06 single point with band energies, 2 runs (44 atoms): 43 s (9 k-points, bands at 1 k-point) and 2.9 min (18 k-points, bands at 6 k-points) on 32 vCPUs (Intel Xeon).", "HSE06+SOC single point with band energies (44 atoms, 9 k-points, bands at 1 k-point): 8.6 min on 32 vCPUs (Intel Xeon).", "Together these used 6.5 vCPU-hours."]}}